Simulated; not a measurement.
{"formula": "PdGa", "space_group": "P2_13", "property": "an error bar on a formation energy", "method": {"name": "BEEF-vdW's ensemble, starting from the crystal as relaxed in r²SCAN", "program": "VASP 6.6.1", "settings": {"compare": "elements"}, "run_in": "BEEF-vdW", "as_run": ["Energies in BEEF-vdW, by VASP. Each spread is one standard deviation over its ensemble of functionals, with the structures and densities held.", "The crystal was relaxed again in BEEF-vdW, without spin, as its ground state had no moments, and its volume grew by 6.3%."], "by_quantity": ["formation energy: BEEF-vdW, with its ensemble's spread"], "in_general": "The crystal, its elements and competing phases are relaxed in BEEF-vdW, a trained functional with an ensemble of variants (Wellendorff et al., 2012). Of our 124 nonmagnetic compounds, 65% had a measured enthalpy within one spread. BEEF-vdW's formation enthalpies were 0.18 eV per atom too shallow for insulators, 0.12 for carbides, nitrides and borides, and about right for intermetallics. The spread misses errors that all variants share, as in NiO. VASP gives the energies, their parts, forces and stresses, and ASE makes the ensemble's members from the parts. Our own scripts step the structures to their minima, take differences between phases, and work out the members' spread and shares."}, "notes": ["Energies in BEEF-vdW, by VASP. Each spread is one standard deviation over its ensemble of functionals, with the structures and densities held.", "It wasn't set against any competing phase."], "values": {"formation_energy_in_BEEF-vdW_in_eV_per_atom": -0.606, "spread_of_the_formation_energy_over_BEEF-vdW's_ensemble_in_eV_per_atom": 0.114}, "structure": {"cell": {"a": 4.905}, "sites": [["Pd", "4a", 0.3581, 0.3581, 0.3581], ["Ga", "4a", 0.6571, 0.6571, 0.6571]], "relaxed_in": "r²SCAN", "starting_structure": "a measured one from the Crystallography Open Database"}, "notes_on_the_results": {"notes": ["The crystal was relaxed again in BEEF-vdW, without spin, as its ground state had no moments, and its volume grew by 6.3%.", "Formation energy: −0.606 eV per atom, with a spread of 0.114, from fcc Pd (space group Fm-3m, ferromagnetic in BEEF-vdW, unlike the real metal) and α-Ga (space group Cmce)."], "on_the_method": {"uncertainty_of_the_calculation": {"formation energy": "0.11 eV per atom"}}}, "run_times": {"this_calculation": ["VASP, BEEF-vdW single point, 2 runs (8 atoms): 36 s (54 k-points, light settings) and 54 s (432 k-points) on 16 vCPUs (AMD EPYC).", "The learned potential PET-OMat, finite-difference Hessian to precondition DFT's relaxation (8 atoms): 10 s on 4 vCPUs (AMD EPYC).", "VASP, BEEF-vdW relaxation (8 atoms, 250 k-points, 4 steps): 2.9 min on 16 vCPUs (AMD EPYC).", "VASP, BEEF-vdW single point with its error ensemble, 3 runs: from 48 s (1 atom, 19×19×19 k-mesh, spin-polarised) to 2.6 min (4 atoms, 1,440 k-points) on 16 vCPUs, summing to 4.5 min.", "Together these used 2.4 vCPU-hours."]}}